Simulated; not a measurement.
{"formula": "Sr3Pt3Zn2", "space_group": "Cmcm", "property": "relaxed structure and formation energy", "method": {"name": "r²SCAN", "program": "our DFT code", "known_error": "On alloys and other crystals with few anions or none in our tests, it missed measured formation enthalpies by 0.05 eV per atom and volumes by 1.5% on average. Its competing phases and elements may have used any of our builds. Put on one zero, their energies agreed within 0.13 meV per atom in nine of ten, but about one magnetic run in fifty ended in another state."}, "notes": ["A learned potential took the relaxation's first steps, and DFT finished it. No distortion of lower symmetry was looked for, except any that an order of spins or orbitals brings, so the crystal may be unstable against one.", "The values with spin–orbit coupling rest on a further run, with no atom moved. All the others leave it out. In our tests on six compounds, our DFT code and VASP differed by 0.01 eV per atom on average in the coupling's effect on the formation energy.", "The hull is built from a list of measured and predicted phases of these elements, in the same method. Most of those were relaxed by a learned potential and then loosely by DFT, which in a few left the potential's cell as it was.", "In our tests the cohesive energies of 22 transition metals missed by 0.4 eV per atom on average, and a compound carries its elements' errors in proportion.", "The states at the Fermi level are averaged over about 0.1 eV.", "A label such as Sr1 counts that element's sites, in the structure's order.", "The formation energy is relative to fcc Sr (ferromagnetic in r²SCAN, unlike the real metal; the moments lower that metal by about 8 meV per Sr atom), fcc Pt and hcp Zn.", "Our list of phases has no other structure of this formula, so none was compared."], "values": {"formation_energy_eV_per_atom": -0.786, "energy_above_hull_meV_per_atom": 31, "cohesive_energy_eV_per_atom": 3.96, "band_gap_eV": 0.0, "states_at_fermi_level_per_eV_per_atom": 0.35, "unenhanced_sommerfeld_coefficient_mJ_per_K2_per_mol_of_atoms": 0.82, "density_g_per_cm3": 8.79, "volume_Å3_per_atom": 23.1, "magnetic_order": "none", "formation_energy_with_spin_orbit_eV_per_atom": -0.744, "band_gap_with_spin_orbit_eV": 0.0, "states_at_fermi_level_with_spin_orbit_per_eV_per_atom": 0.37, "dimensions_of_bonding": 3, "is_polar": false, "nearest_neighbours_Å": {"Pt–Zn": 2.59, "Sr–Pt": 3.07}, "neighbours": {"Sr1": "5 Pt (2 at 3.07, 2 at 3.14 and 1 at 3.49 Å), 4 Zn at 3.42 Å and 6 Sr (2 at 3.82 and 4 at 3.89 Å)", "Sr2": "7 Pt at 3.14 to 3.57 Å, 4 Zn (2 at 3.18, 1 at 3.26 and 1 at 3.38 Å) and 4 Sr (1 at 3.76, 1 at 3.82 and 2 at 3.89 Å)", "Pt1": "2 Zn at 2.70 Å (128° apart) and 7 Sr (2 at 3.07, 4 at 3.23 and 1 at 3.49 Å)", "Pt2": "3 Zn (2 at 2.59 and 1 at 2.69 Å), 1 Pt at 2.79 Å and 5 Sr (3 at 3.14 and 2 at 3.30 Å)", "Zn": "4 Pt (2 at 2.59, 1 at 2.69 and 1 at 2.70 Å) and 6 Sr at 3.18 to 3.42 Å"}, "shortest_distances_of_other_pairs_Å": {"Zn–Zn": 3.48}, "lowest_mixture_of_other_formulas": [{"formula": "Sr2Pt2Zn", "space_group": "Immm", "share_of_atoms": 0.625, "formation_energy_eV_per_atom": -0.839, "structure_is_by_analogy": true}, {"formula": "SrPtZn", "space_group": "P6_3/mmc", "share_of_atoms": 0.375, "formation_energy_eV_per_atom": -0.778, "structure_is_from": "Alexandria"}], "energy_above_that_mixture_meV_per_atom": 31}, "structure": {"cell": {"a": 4.427, "b": 11.246, "c": 14.85}, "sites": [["Sr", "4c", 0, 0.131, 0.25], ["Sr", "8f", 0, 0.4159, 0.1095], ["Pt", "4c", 0, 0.8203, 0.25], ["Pt", "8f", 0, 0.1125, 0.0392], ["Zn", "8f", 0, 0.2847, 0.5866]], "relaxed_in": "r²SCAN", "before_relaxation": {"source": "a calculated one from the Alexandria database", "space_group": "Cmcm", "cell": {"a": 4.454, "b": 11.372, "c": 14.965}, "sites": [["Sr", "4c", 0, 0.1323, 0.25], ["Sr", "8f", 0, 0.4169, 0.1098], ["Pt", "4c", 0, 0.8231, 0.25], ["Pt", "8f", 0, 0.1117, 0.0396], ["Zn", "8f", 0, 0.2844, 0.5868]]}}, "notes_on_the_results": {"notes": ["The relaxed crystal is itself among the listed phases, one from Alexandria.", "No lower state came from starting with parallel or opposed spins."]}, "run_times": {"relaxation_and_ground_state": ["The learned potential PET-MAD, first guess at the structure, which DFT may not use (16 atoms): 15 s on 4 vCPUs (AMD EPYC).", "Our DFT code, r²SCAN single point, 2 runs (16 atoms): 18 s (96 k-points, light settings) and 30 s (24 k-points, spin-polarised) on 4 vCPUs (AMD EPYC).", "Our DFT code, r²SCAN single point, 9 runs: from 12 s (16 atoms, 96 k-points, spin-polarised, light settings) to 38 s (32 atoms, 48 k-points, spin-polarised, light settings) on 16 vCPUs, summing to 3.4 min.", "Our DFT code, r²SCAN relaxation (16 atoms, 120 k-points, 4 steps): 17 s on 16 vCPUs (AMD EPYC).", "Our DFT code, r²SCAN single point with band energies (16 atoms, 180 k-points, bands at 150 k-points): 24 s on 16 vCPUs (AMD EPYC).", "Our DFT code, r²SCAN single point with density of states (16 atoms, 54 k-points, 432-point k-mesh for the density of states): 28 s on 16 vCPUs (AMD EPYC).", "Our DFT code, r²SCAN+SOC single point with density of states (16 atoms, 54 k-points, 432-point k-mesh for the density of states): 75 s on 16 vCPUs (AMD EPYC).", "Together these used 96 vCPU-minutes."]}}